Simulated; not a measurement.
{"formula": "Ba2VN3", "space_group": "Cmcm", "property": "band gap", "method": {"name": "HSE06, without phonons or spin–orbit coupling, but for the values that name the coupling", "program": "dft", "known_error": "In our tests on 150 semiconductors to which it gave 1 to 4 eV, HSE06 missed the measured gap by 0.3 eV on average, and was up to about 1 eV too narrow in ionic ones."}, "notes": ["HSE06's band edges were sought on its k-mesh, at points where the ground state's bands lie at or near their edges, and where its own levels pointed to a narrower gap. So a place that symmetry doesn't fix is usually taken from those bands, and is only rough.", "Coordinates of k are in the reciprocal axes of the conventional cell."], "caution": "The crystal's structure or ground state is in some doubt; see the notes after the results.", "structure": {"cell": {"a": 12.032, "b": 6.5, "c": 5.849}, "sites": [["Ba", "8g", 0.1498, 0.272, 0.25], ["V", "4c", 0, 0.8258, 0.25], ["N", "4a", 0, 0, 0], ["N", "8g", 0.1256, 0.6825, 0.25]], "relaxed_in": "r²SCAN", "starting_structure": "a guess, made by putting other elements into another crystal's structure, and relaxing or resizing it with learned potentials"}, "values": {"band_gap_eV": 1.8, "gap_type": "indirect", "valence_top_at": "near k = (1, 0.31, 0)", "conduction_bottom_at": "zone-boundary point k = (1, 0, 0)", "least_direct_gap_eV": 1.92, "least_direct_gap_at": "near k = (1, 0.09, 0)", "band_gap_with_spin_orbit_eV": 1.8}, "ground_state": {"method": "r²SCAN", "program": "dft", "energy_above_hull_meV_per_atom": 66, "band_gap_eV": 1.12, "magnetic_order": "none"}, "notes_on_the_results": {"notes": ["At their nearest, the two edges' k-points lie 0.30 Å⁻¹ apart.", "Spin–orbit coupling doesn't change the gap in r²SCAN on this structure, and so is taken not to change HSE06's.", "The remaining notes are on the crystal's structure and ground state.", "The crystal lies 66 meV per atom above another structure of this formula, one from the Materials Project in space group Cmce."]}, "run_times": {"this_property": ["HSE06 single point with band energies (12 atoms, 90 k-points, bands at 6 k-points): 19 s on 16 vCPUs (AMD EPYC).", "r²SCAN+SOC single point with band energies (12 atoms, 48 k-points, with a search for the band edges over many further k-points): 12 s on 16 vCPUs (AMD EPYC).", "Together these used 8.3 vCPU-minutes.", "Of these, the runs added for a study of the band edges with spin–orbit coupling (methods run: r²SCAN+SOC) used 3.2 vCPU-minutes.", "A calculation may also rest on runs that weren't added for it."]}}